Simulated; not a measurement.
{"formula": "La2MgRhO6", "space_group": "P2_1/c", "property": "electronic permittivity and Born charges", "method": {"name": "HSE06 perturbation theory, with the ions held, on the structure from r²SCAN, in its magnetic order", "program": "dft", "known_error": "In our tests of HSE06 on 15 magnetic insulators, beside four in which it gave no value or didn't finish, the electronic permittivity was typically 6% from the measured one, and no crystal's mean error was much over 10%, except in two compounds of Eu, whose values were 20 and 51% too high, but no tested crystal had a moment on a 4d or 5d metal."}, "notes": ["The indices and the reflectance, at normal incidence, hold well below the gap and above the vibrations, and the polarisability is by Clausius and Mossotti's relation. A single permittivity is a mean over directions, and the single index and the reflectance follow from the mean electronic permittivity. The principal indices are listed lowest first, and the birefringence is their spread.", "Tensors have x along a and y in the plane of a and b, and a Born tensor is that of the atom at its site's listed position, with a row for each direction of the field. An element's sites are numbered in the structure's order.", "The structure's stability wasn't tested in HSE06.", "The remaining notes are on the crystal's structure and ground state.", "r²SCAN can choose the wrong magnetic order, or give one to a crystal that really has none."], "caution": "Some of these results are doubtful; see the notes after them.", "values": {"electronic_permittivity": 5.23, "refractive_index": 2.29, "principal_refractive_indices": [2.239, 2.287, 2.331], "birefringence": 0.091, "reflectance_below_the_gap": 0.153, "electronic_polarisability_Å3_per_formula_unit": 17.2, "electronic_permittivity_tensor": [[5.02, 0, 0.02], [0, 5.23, 0], [0.02, 0, 5.43]], "born_charges_e": [{"site": "La", "mean": 4.25, "tensor": [[4.35, 0.14, 0.27], [0.46, 4.24, 0.13], [-0.2, 0.34, 4.15]]}, {"site": "Mg", "mean": 2.68, "tensor": [[2.59, 0.09, -0.35], [-0.38, 2.68, 0.06], [0.29, 0.03, 2.76]]}, {"site": "Rh", "mean": 3.6, "tensor": [[3.07, 0.83, -0.34], [1.16, 3.49, 0.19], [0.14, 0.12, 4.24]]}, {"site": "O1", "mean": -2.36, "tensor": [[-2.63, 0.25, -0.11], [0.18, -2.27, 0.07], [-0.33, 0.08, -2.19]]}, {"site": "O2", "mean": -2.51, "tensor": [[-2.22, -0.6, -0.27], [-0.6, -3.0, -0.42], [-0.2, -0.39, -2.3]]}, {"site": "O3", "mean": -2.51, "tensor": [[-2.33, 0.06, 0.45], [0.07, -2.05, 0.03], [0.51, 0.16, -3.16]]}]}, "structure": {"cell": {"a": 5.583, "b": 5.622, "c": 9.594, "beta": 125.21}, "sites": [["La", "4e", 0.2393, 0.0389, 0.7487], ["Mg", "2a", 0, 0, 0], ["Rh", "2d", 0.5, 0, 0.5], ["O", "4e", 0.1672, 0.2113, 0.4549], ["O", "4e", 0.2532, 0.7176, 0.459], ["O", "4e", 0.3319, 0.0162, 0.2538]], "relaxed_in": "r²SCAN", "starting_structure": "a measured one from the Crystallography Open Database"}, "ground_state": {"method": "r²SCAN", "program": "dft", "energy_above_hull_meV_per_atom": 0, "magnetic_order": "ferromagnetic", "kind_of_order_is_decided_in_this_method": false}, "notes_on_the_results": {"notes": ["Where the gap without exact exchange is narrow or closed, as it is here, HSE06's electronic permittivity can be far off.", "The remaining notes are on the crystal's structure and ground state.", "The magnetic order is undecided, since the lowest states are too close to rank with confidence.", "The gap depends on the order: in r²SCAN and on the same k-points, another state, with opposed spins and no net moment, has a gap of 0.28 eV.", "Without a U, the gap in r²SCAN of a compound with moments on an open d shell can be several times too narrow.", "The ground state leaves out spin–orbit coupling, which is strong on Rh, and can change or remove the moments, and with them the order and any gap."]}, "run_times": {"this_property": ["HSE06 single point (20 atoms, 36 k-points, spin-polarised): 64 s on 16 vCPUs (AMD EPYC).", "HSE06 DFPT permittivity and Born charges with their ground state (20 atoms, 36 k-points, 144-point k-mesh for the field's response in a reduced basis, 18-point k-mesh for the exact exchange in that response, spin-polarised): 89 min on 32 vCPUs (AMD EPYC).", "Together these used 48 vCPU-hours."]}}